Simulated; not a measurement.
{"formula": "In5AtBr4", "space_group": "C2/m", "property": "refractive index and optical absorption", "method": {"name": "r²SCAN+rVV10 by independent particles, moved to HSE06's gap, without excitons, local fields, phonons or spin–orbit coupling", "program": "dft", "known_error": "In our tests on 54 crystals with direct gaps over 1.2 eV, it missed the refractive index measured below the gap by 3% on average, while Abbe numbers were about a quarter too high, and absorption near the edge was often only half the measured."}, "notes": ["If p, d or f levels of At form a band edge, spin–orbit coupling mixes them, which can shrink the spread between polarisations.", "The onsets share the error of HSE06's gap. We have no test against measurement on compounds of Po or At, and in our tests on 56 of Tl, Pb or Bi, HSE06 without spin–orbit coupling missed the measured gap by 0.5 eV on average, and was usually too wide.", "Coordinates of k are in the reciprocal axes of the conventional cell.", "The remaining notes are on the crystal's structure and ground state.", "Nearly all the compounds of At from which the hull is built are copies of like elements' compounds, so a missing competing phase is likelier than usual.", "Spin–orbit coupling, left out unless a result names it, is strong in At. In our r²SCAN tests it raised four astatides' formation energies by 0.2 eV per At atom, lowered KAtF₄'s by as much, and narrowed the astatides' gaps by up to 0.9 eV.", "With spin–orbit coupling a gap in r²SCAN+rVV10 is usually too narrow, so it needn't be nearer the real one than the gap without."], "caution": "Some of these results are doubtful; see the notes after them.", "values": {"refractive_index_at_long_wavelengths": 2.83, "electronic_permittivity": 7.98, "refractive_index_at_589_nm": 3.49, "refractive_index_at_589_nm_by_polarisation": {"at 57° from c": 3.28, "at 31° from a": 3.49, "along b": 3.69}, "birefringence_at_long_wavelengths": 0.158, "birefringence_at_589_nm": 0.41, "abbe_number": null, "onset_of_direct_absorption_at_1_per_μm_eV": 1.37, "onset_above_band_gap_eV": 0.25, "onset_of_direct_absorption_at_10_per_μm_eV": 2.15, "direct_absorption_at_589_nm_per_μm": 8.0, "efficiency_of_an_ideal_solar_cell_0.5_μm_thick_by_direct_absorption_percent": 24.7}, "structure": {"cell": {"a": 14.386, "b": 4.515, "c": 11.563, "beta": 115.86}, "sites": [["In", "2a", 0, 0, 0], ["In", "4i", 0.2067, 0, 0.8685], ["In", "4i", 0.3538, 0, 0.5683], ["At", "2c", 0, 0, 0.5], ["Br", "4i", 0.2206, 0, 0.2506], ["Br", "4i", 0.465, 0, 0.1754]], "relaxed_in": "r²SCAN+rVV10", "starting_structure": "a guess, made by putting other elements into another crystal's structure, with its cell estimated from like compounds, by learned potentials and a fit to DFT's volumes"}, "ground_state": {"method": "r²SCAN+rVV10", "program": "dft", "energy_above_hull_meV_per_atom": 60, "magnetic_order": "none"}, "notes_on_the_results": {"notes": ["Every transition is moved up by 0.22 eV, which makes the least direct gap 1.23 eV, as in HSE06. The band gap in HSE06 is 1.12 eV, and without phonons nothing is absorbed between the two.", "The transition across r²SCAN+rVV10's least direct gap, at the zone-boundary point k = (0, 0, 0.5), is allowed: its Kane energy 2|p|²/m is 2.09 eV, as a mean over polarisations.", "Some polarisation reaches 1 per μm at 1.25 eV, and at 1.74 eV all of them do, a spread of 0.49 eV. The first polarisation lies at 12° from a and the last at 9° from c, 85° apart.", "Up to 8 eV, the mean ε₂, smoothed by 0.1 eV, has a peak of 11 at 3.4 eV.", "Light of 589 nm lies above the direct gap, so the index there is the real part of a complex one, which we haven't tested and which can change fast with the wavelength. The mean index rises by 0.1749 from 656 to 486 nm, for an Abbe number of 14.3, which doesn't count, since the crystal absorbs at or near those wavelengths.", "Sunlight (AM1.5G) offers 43.9 mA/cm² above the band gap of 1.12 eV, of which a film 500 nm thick on a mirror, with no reflection at its front, absorbs 32.8 by direct transitions. With only the radiative loss of a perfect absorber with that gap, a film's efficiency would be 24.7%.", "Spin–orbit coupling, which is left out, narrows the least direct gap by 0.19 eV, and may move the onsets by as much. The absorption at 589 nm could then be much stronger.", "The remaining notes are on the crystal's structure and ground state.", "At its size, the gap in r²SCAN+rVV10 is typically 20 to 40% too narrow, by our tests, and can be under half the real one."]}, "run_times": {"this_property": ["HSE06 single point with band energies (10 atoms, 54 k-points, bands at 3 k-points): 41 s on 16 vCPUs (Intel Xeon).", "r²SCAN+rVV10 single point with independent-particle optics, 2 runs (10 atoms, 54 k-points): 45 s (1 k-point for the optics, 17 empty bands) and 16 min (59 empty bands, k·p interpolation between the k-points) on 4 vCPUs (Intel Xeon).", "Together these used 78 vCPU-minutes."]}}